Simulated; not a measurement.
{"formula": "Nb3Se5Cl7", "space_group": "P2_1/m", "property": "relaxed structure and ground state", "method": {"name": "optB88-vdW", "program": "VASP 6.6.1", "in_general": "The crystal is relaxed with density functional theory in VASP, a plane-wave PAW code, using optB88-vdW, a nonlocal van der Waals functional, with spin. DFT starts from a learned potential's guess (PET-MAD or PET-OMat) where that lies near the starting structure, and from the starting structure too where the guess goes far. A few collinear magnetic orders are tried wherever a moment survives, and the relaxation keeps the starting symmetry unless such an order lowers it. All this is at 0 K, for perfectly ordered crystals, without zero-point energy, spin–orbit coupling or a Hubbard U. VASP gives the energies, forces and stresses, and our own optimiser moves the atoms and the cell, with the stress corrected for the finite cutoff."}, "values": {"volume_Å3_per_atom": 25.12, "density_g_per_cm3": 4.06, "formation_energy_eV_per_atom": -1.159, "band_gap_eV": 0.89, "least_direct_gap_eV": 0.94, "magnetic_order": "none"}, "structure": {"cell": {"a": 7.627, "b": 12.735, "c": 8.1, "beta": 106.73}, "sites": [["Nb", "2e", 0.095, 0.25, 0.0174], ["Nb", "4f", 0.477, 0.1102, 0.44], ["Se", "2e", 0.0707, 0.25, 0.7293], ["Se", "4f", 0.2096, 0.53, 0.3704], ["Se", "4f", 0.312, 0.0263, 0.6568], ["Cl", "2e", 0.2092, 0.25, 0.371], ["Cl", "2e", 0.5542, 0.25, 0.6842], ["Cl", "2e", 0.6772, 0.25, 0.3518], ["Cl", "4f", 0.1099, 0.6169, 0.9625], ["Cl", "4f", 0.3533, 0.1172, 0.0966]], "relaxed_in": "optB88-vdW", "starting_structure": "a measured one from the Crystallography Open Database", "before_relaxation": {"space_group": "P2_1/m", "cell": {"a": 7.599, "b": 12.675, "c": 8.051, "beta": 106.27}, "sites": [["Nb", "2e", 0.0939, 0.25, 0.0223], ["Nb", "4f", 0.4767, 0.11, 0.4392], ["Se", "2e", 0.0697, 0.25, 0.7369], ["Se", "4f", 0.213, 0.5303, 0.3756], ["Se", "4f", 0.315, 0.0265, 0.657], ["Cl", "2e", 0.2108, 0.25, 0.375], ["Cl", "2e", 0.5545, 0.25, 0.6819], ["Cl", "2e", 0.6762, 0.25, 0.3532], ["Cl", "4f", 0.1094, 0.6164, 0.9596], ["Cl", "4f", 0.354, 0.1182, 0.0983]]}}, "measured": ["Measured at an unlisted temperature: a = 7.599 Å, b = 12.675 Å, c = 8.051 Å and β = 106.27° (Rijnsdorp and Jellinek, Journal of Solid State Chemistry 28, 149, 1979; COD 1525157). The relaxed volume is 1.2% larger. In the measured cell, the relaxed fractional coordinates put every atom within 0.07 Å of its measured place."], "notes_on_the_results": {"notes": ["Relaxed Nb₃Se₅Cl₇: space group P2_1/m, 30 atoms in the primitive cell, 25.12 Å³ per atom, 4.06 g/cm³", "Neighbours: Nb1 has 1 Se at 2.29 Å and 5 Cl (2 at 2.34, 2 at 2.53 and 1 at 2.74 Å) [NbSeCl₅ octahedron, uneven bonds, angles 75 to 102°]. Nb2 has 4 Cl at 2.58 to 2.67 Å, 4 Se (1 at 2.64, 2 at 2.65 and 1 at 2.66 Å) and 1 Nb at 2.96 Å. Se1 has 1 Nb at 2.29 Å. Se2 and Se3 have 1 Se at 2.34 Å and 2 Nb at 2.64 to 2.66 Å. Cl1 has 3 Nb (2 at 2.64 and 1 at 2.74 Å). Cl2, Cl3 and Cl5 have 2 Nb at 2.53 to 2.67 Å (86 to 108° apart). Cl4 has 1 Nb at 2.34 Å.", "The strongest bonds, judged by their lengths, form chains, and the shortest contact between those is Se–Cl at 3.36 Å.", "Formation energy: −1.159 eV per atom, from bcc Nb (space group Im-3m), trigonal Se (space group P3_121) and Cl₂ molecules.", "Magnetism: no moments. No lower state came from starting with parallel or opposed spins.", "Band gap (optB88-vdW): 0.89 eV, indirect, from the zone-boundary point k = (0.5, 0, 0) to the zone-boundary point k = (0, 0, 0.5). The least direct gap is 0.94 eV, at the zone-boundary point k = (0.5, 0, 0). Here k is in the reciprocal axes of the conventional cell."]}, "run_times": {"this_calculation": ["VASP, optB88-vdW single point, 4 runs (30 atoms): from 3.3 min (12 k-points, light settings) to 7.4 min (32 k-points) on 32 vCPUs, summing to 20 min.", "The learned potential PET-OMat, finite-difference Hessian to precondition DFT's relaxation, 3 runs (30 atoms): 12 to 22 s each on 4 vCPUs (Intel Xeon), summing to 48 s.", "VASP, optB88-vdW relaxation, 3 runs (30 atoms): from 14 min (8 k-points, 8 steps) to 50 min (12 k-points, 3 steps) on 32 vCPUs, summing to 80 min.", "VASP, optB88-vdW single point with band energies (30 atoms, 32 k-points, bands at 153 k-points): 24 min on 32 vCPUs (AMD EPYC).", "Together these used 67 vCPU-hours."]}}